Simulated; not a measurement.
{"series": "Core levels after adsorption of SiMe3(NHSiMe3) on Si(100)", "what_changes": "how the surface is ended", "about": "These values are gathered from the members' own records, and the series may have further members that aren't given here. A pair of members is compared in the methods that have both. The methods disagree on it if two put it in opposite orders, each by more than any stated margin, and it's otherwise too close to tell if one is within that margin. Signs are counted likewise. A percentage is null where the mean size is within the margin. Agreement between methods doesn't show that they're right.", "quantities": [{"quantity": "Si 2p3/2 binding energy from the clean face's vacuum level, in eV", "methods_and_checks": ["Plane-wave PAW DFT in VASP 6.6.1, as the difference of total energies with and without a core hole, corrected on a surface for the hole's periodic images. Each functional takes the same structure, which r²SCAN+rVV10 in our DFT code relaxed, mostly from a learned potential's proposal. Each element's binding energies are tied to one measured line, so the functionals' agreement on their size shows little, and it's their changes between members that test them. The runs have a frozen core, and on our test molecules r²SCAN's 2p shifts of Al, Si, P and S were on average 6 to 7% larger than all-electron PySCF's, by up to 0.6 eV, and some metals' were off by as large a share or more. A small shift whose initial- and final-state parts nearly cancel can be off by a larger one. A member with unlike atoms of an element gives the sort that its note names. Unless the quantity names an element, that atom can be of another element from one member to the next, as the one that binds comes first. Outside metals each face has its own zero, its vacuum level, so a change of binding energy between faces includes that of their potentials, and spectra wouldn't show it as it stands. Members can differ in their site and coverage, and their own records have the known errors."], "members": [{"member": "bare Si(100), with buckled dimers (p(2×2))", "note": "2p3/2 of Si in SiMe3(NHSiMe3), bonded to N and 3 C; its sort is unchecked against measurements", "r²SCAN": 106.67, "HSE06": 106.67, "PBEsol": 106.53}, {"member": "Si(100)-(2×1), with one OH and one H on each dimer, and every OH on the same side of the row", "note": "2p3/2 of Si in SiMe3(NHSiMe3) (which has no bond to the surface), bonded to N and 3 C; its sort is unchecked against measurements", "r²SCAN": 105.09, "HSE06": 105.1, "PBEsol": 105.04}], "agreement": {"margin": 0.1, "all methods": {"on_each_member's_sign": {"agree": 2, "disagree": 0}, "on_each_pair's_order": {"agree": 1, "disagree": 0}}, "HSE06 against r²SCAN": {"on_each_member's_sign": {"agree": 2, "disagree": 0}, "on_each_pair's_order": {"agree": 1, "disagree": 0}, "mean_difference": 0.005, "mean_absolute_difference_as_percent_of_the_mean_size": 0.0, "mean_absolute_difference_in_changes_between_members_as_percent_of_their_mean_size": 0.6}, "PBEsol against r²SCAN": {"on_each_member's_sign": {"agree": 2, "disagree": 0}, "on_each_pair's_order": {"agree": 1, "disagree": 0}, "mean_difference": -0.095, "mean_absolute_difference_as_percent_of_the_mean_size": 0.1, "mean_absolute_difference_in_changes_between_members_as_percent_of_their_mean_size": 5.7}}}, {"quantity": "shift from free SiMe3(NHSiMe3)'s Si bonded to N and 3 C, in eV", "methods_and_checks": ["Plane-wave PAW DFT in VASP 6.6.1, as the difference of total energies with and without a core hole, corrected on a surface for the hole's periodic images. Each functional takes the same structure, which r²SCAN+rVV10 in our DFT code relaxed, mostly from a learned potential's proposal. Each element's binding energies are tied to one measured line, so the functionals' agreement on their size shows little, and it's their changes between members that test them. The runs have a frozen core, and on our test molecules r²SCAN's 2p shifts of Al, Si, P and S were on average 6 to 7% larger than all-electron PySCF's, by up to 0.6 eV, and some metals' were off by as large a share or more. A small shift whose initial- and final-state parts nearly cancel can be off by a larger one. A member with unlike atoms of an element gives the sort that its note names. Unless the quantity names an element, that atom can be of another element from one member to the next, as the one that binds comes first. Outside metals each face has its own zero, its vacuum level, so a change of binding energy between faces includes that of their potentials, and spectra wouldn't show it as it stands. Members can differ in their site and coverage, and their own records have the known errors."], "members": [{"member": "bare Si(100), with buckled dimers (p(2×2))", "note": "2p3/2 of Si in SiMe3(NHSiMe3), bonded to N and 3 C; counted from free SiMe3(NHSiMe3)'s Si bonded to N and 3 C; its sort is unchecked against measurements", "r²SCAN": 0.78, "HSE06": 0.76, "PBEsol": 0.64}, {"member": "Si(100)-(2×1), with one OH and one H on each dimer, and every OH on the same side of the row", "note": "2p3/2 of Si in SiMe3(NHSiMe3) (which has no bond to the surface), bonded to N and 3 C; counted from free SiMe3(NHSiMe3)'s Si bonded to N and 3 C; its sort is unchecked against measurements", "r²SCAN": -0.81, "HSE06": -0.81, "PBEsol": -0.85}], "agreement": {"margin": 0.1, "all methods": {"on_each_member's_sign": {"agree": 2, "disagree": 0}, "on_each_pair's_order": {"agree": 1, "disagree": 0}}, "HSE06 against r²SCAN": {"on_each_member's_sign": {"agree": 2, "disagree": 0}, "on_each_pair's_order": {"agree": 1, "disagree": 0}, "mean_difference": -0.01, "mean_absolute_difference_as_percent_of_the_mean_size": 1.3, "mean_absolute_difference_in_changes_between_members_as_percent_of_their_mean_size": 1.3}, "PBEsol against r²SCAN": {"on_each_member's_sign": {"agree": 2, "disagree": 0}, "on_each_pair's_order": {"agree": 1, "disagree": 0}, "mean_difference": -0.09, "mean_absolute_difference_as_percent_of_the_mean_size": 11.3, "mean_absolute_difference_in_changes_between_members_as_percent_of_their_mean_size": 6.3}}}, {"quantity": "N 1s binding energy from the clean face's vacuum level, in eV", "methods_and_checks": ["Plane-wave PAW DFT in VASP 6.6.1, as the difference of total energies with and without a core hole, corrected on a surface for the hole's periodic images. Each functional takes the same structure, which r²SCAN+rVV10 in our DFT code relaxed, mostly from a learned potential's proposal. Each element's binding energies are tied to one measured line, so the functionals' agreement on their size shows little, and it's their changes between members that test them. The runs have a frozen core, and on our test molecules r²SCAN's 2p shifts of Al, Si, P and S were on average 6 to 7% larger than all-electron PySCF's, by up to 0.6 eV, and some metals' were off by as large a share or more. A small shift whose initial- and final-state parts nearly cancel can be off by a larger one. A member with unlike atoms of an element gives the sort that its note names. Unless the quantity names an element, that atom can be of another element from one member to the next, as the one that binds comes first. Outside metals each face has its own zero, its vacuum level, so a change of binding energy between faces includes that of their potentials, and spectra wouldn't show it as it stands. Members can differ in their site and coverage, and their own records have the known errors."], "members": [{"member": "bare Si(100), with buckled dimers (p(2×2))", "note": "1s of N in SiMe3(NHSiMe3), bonded to H and 2 Si, and to Si of the surface; its sort is unchecked against measurements", "r²SCAN": 404.55, "HSE06": 404.57, "PBEsol": 404.47}, {"member": "Si(100)-(2×1), with one OH and one H on each dimer, and every OH on the same side of the row", "note": "1s of N in SiMe3(NHSiMe3) (which has no bond to the surface), bonded to H and 2 Si; its sort is unchecked against measurements", "r²SCAN": 402.37, "HSE06": 402.38, "PBEsol": 402.43}], "agreement": {"margin": 0.1, "all methods": {"on_each_member's_sign": {"agree": 2, "disagree": 0}, "on_each_pair's_order": {"agree": 1, "disagree": 0}}, "HSE06 against r²SCAN": {"on_each_member's_sign": {"agree": 2, "disagree": 0}, "on_each_pair's_order": {"agree": 1, "disagree": 0}, "mean_difference": 0.015, "mean_absolute_difference_as_percent_of_the_mean_size": 0.0, "mean_absolute_difference_in_changes_between_members_as_percent_of_their_mean_size": 0.5}, "PBEsol against r²SCAN": {"on_each_member's_sign": {"agree": 2, "disagree": 0}, "on_each_pair's_order": {"agree": 1, "disagree": 0}, "mean_difference": -0.01, "mean_absolute_difference_as_percent_of_the_mean_size": 0.0, "mean_absolute_difference_in_changes_between_members_as_percent_of_their_mean_size": 6.4}}}, {"quantity": "shift from free SiMe3(NHSiMe3)'s N bonded to H and 2 Si, in eV", "methods_and_checks": ["Plane-wave PAW DFT in VASP 6.6.1, as the difference of total energies with and without a core hole, corrected on a surface for the hole's periodic images. Each functional takes the same structure, which r²SCAN+rVV10 in our DFT code relaxed, mostly from a learned potential's proposal. Each element's binding energies are tied to one measured line, so the functionals' agreement on their size shows little, and it's their changes between members that test them. The runs have a frozen core, and on our test molecules r²SCAN's 2p shifts of Al, Si, P and S were on average 6 to 7% larger than all-electron PySCF's, by up to 0.6 eV, and some metals' were off by as large a share or more. A small shift whose initial- and final-state parts nearly cancel can be off by a larger one. A member with unlike atoms of an element gives the sort that its note names. Unless the quantity names an element, that atom can be of another element from one member to the next, as the one that binds comes first. Outside metals each face has its own zero, its vacuum level, so a change of binding energy between faces includes that of their potentials, and spectra wouldn't show it as it stands. Members can differ in their site and coverage, and their own records have the known errors."], "members": [{"member": "bare Si(100), with buckled dimers (p(2×2))", "note": "1s of N in SiMe3(NHSiMe3), bonded to H and 2 Si, and to Si of the surface; counted from free SiMe3(NHSiMe3)'s N bonded to H and 2 Si; its sort is unchecked against measurements", "r²SCAN": 1.44, "HSE06": 1.46, "PBEsol": 1.28}, {"member": "Si(100)-(2×1), with one OH and one H on each dimer, and every OH on the same side of the row", "note": "1s of N in SiMe3(NHSiMe3) (which has no bond to the surface), bonded to H and 2 Si; counted from free SiMe3(NHSiMe3)'s N bonded to H and 2 Si; its sort is unchecked against measurements", "r²SCAN": -0.74, "HSE06": -0.74, "PBEsol": -0.76}], "agreement": {"margin": 0.1, "all methods": {"on_each_member's_sign": {"agree": 2, "disagree": 0}, "on_each_pair's_order": {"agree": 1, "disagree": 0}}, "HSE06 against r²SCAN": {"on_each_member's_sign": {"agree": 2, "disagree": 0}, "on_each_pair's_order": {"agree": 1, "disagree": 0}, "mean_difference": 0.01, "mean_absolute_difference_as_percent_of_the_mean_size": 0.9, "mean_absolute_difference_in_changes_between_members_as_percent_of_their_mean_size": 0.9}, "PBEsol against r²SCAN": {"on_each_member's_sign": {"agree": 2, "disagree": 0}, "on_each_pair's_order": {"agree": 1, "disagree": 0}, "mean_difference": -0.09, "mean_absolute_difference_as_percent_of_the_mean_size": 8.3, "mean_absolute_difference_in_changes_between_members_as_percent_of_their_mean_size": 6.4}}}, {"quantity": "C 1s binding energy from the clean face's vacuum level, in eV", "methods_and_checks": ["Plane-wave PAW DFT in VASP 6.6.1, as the difference of total energies with and without a core hole, corrected on a surface for the hole's periodic images. Each functional takes the same structure, which r²SCAN+rVV10 in our DFT code relaxed, mostly from a learned potential's proposal. Each element's binding energies are tied to one measured line, so the functionals' agreement on their size shows little, and it's their changes between members that test them. The runs have a frozen core, and on our test molecules r²SCAN's 2p shifts of Al, Si, P and S were on average 6 to 7% larger than all-electron PySCF's, by up to 0.6 eV, and some metals' were off by as large a share or more. A small shift whose initial- and final-state parts nearly cancel can be off by a larger one. A member with unlike atoms of an element gives the sort that its note names. Unless the quantity names an element, that atom can be of another element from one member to the next, as the one that binds comes first. Outside metals each face has its own zero, its vacuum level, so a change of binding energy between faces includes that of their potentials, and spectra wouldn't show it as it stands. Members can differ in their site and coverage, and their own records have the known errors."], "members": [{"member": "bare Si(100), with buckled dimers (p(2×2))", "note": "1s of C in SiMe3(NHSiMe3), bonded to 3 H and Si; its sort is unchecked against measurements", "r²SCAN": 289.42, "HSE06": 289.43, "PBEsol": 289.32}, {"member": "Si(100)-(2×1), with one OH and one H on each dimer, and every OH on the same side of the row", "note": "1s of C in SiMe3(NHSiMe3) (which has no bond to the surface), bonded to 3 H and Si; its sort is unchecked against measurements", "r²SCAN": 288.91, "HSE06": 288.93, "PBEsol": 288.93}], "agreement": {"margin": 0.1, "all methods": {"on_each_member's_sign": {"agree": 2, "disagree": 0}, "on_each_pair's_order": {"agree": 1, "disagree": 0}}, "HSE06 against r²SCAN": {"on_each_member's_sign": {"agree": 2, "disagree": 0}, "on_each_pair's_order": {"agree": 1, "disagree": 0}, "mean_difference": 0.015, "mean_absolute_difference_as_percent_of_the_mean_size": 0.0, "mean_absolute_difference_in_changes_between_members_as_percent_of_their_mean_size": 2.0}, "PBEsol against r²SCAN": {"on_each_member's_sign": {"agree": 2, "disagree": 0}, "on_each_pair's_order": {"agree": 1, "disagree": 0}, "mean_difference": -0.04, "mean_absolute_difference_as_percent_of_the_mean_size": 0.0, "mean_absolute_difference_in_changes_between_members_as_percent_of_their_mean_size": 23.5}}}, {"quantity": "shift from free SiMe3(NHSiMe3)'s C bonded to 3 H and Si, in eV", "methods_and_checks": ["Plane-wave PAW DFT in VASP 6.6.1, as the difference of total energies with and without a core hole, corrected on a surface for the hole's periodic images. Each functional takes the same structure, which r²SCAN+rVV10 in our DFT code relaxed, mostly from a learned potential's proposal. Each element's binding energies are tied to one measured line, so the functionals' agreement on their size shows little, and it's their changes between members that test them. The runs have a frozen core, and on our test molecules r²SCAN's 2p shifts of Al, Si, P and S were on average 6 to 7% larger than all-electron PySCF's, by up to 0.6 eV, and some metals' were off by as large a share or more. A small shift whose initial- and final-state parts nearly cancel can be off by a larger one. A member with unlike atoms of an element gives the sort that its note names. Unless the quantity names an element, that atom can be of another element from one member to the next, as the one that binds comes first. Outside metals each face has its own zero, its vacuum level, so a change of binding energy between faces includes that of their potentials, and spectra wouldn't show it as it stands. Members can differ in their site and coverage, and their own records have the known errors."], "members": [{"member": "bare Si(100), with buckled dimers (p(2×2))", "note": "1s of C in SiMe3(NHSiMe3), bonded to 3 H and Si; counted from free SiMe3(NHSiMe3)'s C bonded to 3 H and Si; its sort is unchecked against measurements", "r²SCAN": -0.17, "HSE06": -0.17, "PBEsol": -0.32}, {"member": "Si(100)-(2×1), with one OH and one H on each dimer, and every OH on the same side of the row", "note": "1s of C in SiMe3(NHSiMe3) (which has no bond to the surface), bonded to 3 H and Si; counted from free SiMe3(NHSiMe3)'s C bonded to 3 H and Si (the one at 289.50 eV in r²SCAN, 1.87 Å from its heavy neighbour); its sort is unchecked against measurements. Of its like atoms that share a line, only the one with the hole gives the shift. They differ in the gas, so a step to another member can include a change of atom.", "r²SCAN": -0.59, "HSE06": -0.59, "PBEsol": -0.63}], "agreement": {"margin": 0.1, "all methods": {"on_each_member's_sign": {"agree": 2, "disagree": 0}, "on_each_pair's_order": {"agree": 1, "disagree": 0}}, "HSE06 against r²SCAN": {"on_each_member's_sign": {"agree": 2, "disagree": 0}, "on_each_pair's_order": {"agree": 1, "disagree": 0}, "mean_difference": 0.0, "mean_absolute_difference_as_percent_of_the_mean_size": 0.0, "mean_absolute_difference_in_changes_between_members_as_percent_of_their_mean_size": 0.0}, "PBEsol against r²SCAN": {"on_each_member's_sign": {"agree": 2, "disagree": 0}, "on_each_pair's_order": {"agree": 1, "disagree": 0}, "mean_difference": -0.095, "mean_absolute_difference_as_percent_of_the_mean_size": 25.0, "mean_absolute_difference_in_changes_between_members_as_percent_of_their_mean_size": 26.2}}}]}